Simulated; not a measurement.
{"formula": "Cu2ZrSeS2", "space_group": "C2/m", "property": "effective masses", "method": {"name": "r²SCAN without spin–orbit coupling or phonons, as the bare bands' conductivity masses, averaged over each edge's carriers at 300 K", "program": "The DFT code and BoltzTraP2 26.3.1"}, "notes": ["A carrier's mass is the harmonic mean over directions.", "The distance to the next band is the least at one k-point, among the states within 0.1 eV of the edge.", "Coordinates of k are in the reciprocal axes of the conventional cell.", "The remaining notes are on the crystal's structure and ground state.", "r²SCAN puts Cu's and Ag's filled d levels too high, so such a compound's gap is typically 0.6 to 1.1 eV too narrow, and can close."], "caution": "Some of these results are doubtful; see the notes after them.", "structure": {"cell": {"a": 18.553, "b": 3.791, "c": 6.609, "beta": 94.97}, "sites": [["Cu", "4i", 0.0413, 0, 0.168], ["Cu", "4i", 0.2921, 0, 0.5464], ["Zr", "4i", 0.3501, 0, 0.9563], ["Se", "4i", 0.4194, 0, 0.6313], ["S", "4i", 0.0862, 0, 0.8512], ["S", "4i", 0.2432, 0, 0.2207]], "relaxed_in": "r²SCAN", "starting_structure": "a calculated one from the Open Quantum Materials Database"}, "values": {"electron_mass_mₑ": 0.85, "electron_masses_by_direction_mₑ": {"along b": 0.45, "at 18° from the normal to the bc plane": 1.0, "at 18° from c": 2.9}, "electron_density_of_states_mass_mₑ": 1.1, "effective_density_of_conduction_states_at_300_K_per_cm3": 3e+19, "conduction_bottom_at": "zone-boundary point k = (0, 0, 0.5)", "distance_to_the_next_conduction_band_eV": 0.61, "hole_mass_mₑ": 0.94, "hole_masses_by_direction_mₑ": {"along b": 0.4, "at 10° from [101]": 2.0, "at 25° from c": 4.9}, "hole_density_of_states_mass_mₑ": 1.4, "effective_density_of_valence_states_at_300_K_per_cm3": 4.1e+19, "valence_top_at": "zone-boundary point k = (1, 0, 0)", "distance_to_the_next_valence_band_eV": 0.17}, "ground_state": {"method": "r²SCAN", "program": "dft", "energy_above_hull_meV_per_atom": 6, "magnetic_order": "none"}, "notes_on_the_results": {"notes": ["The gap of these bands, 0.43 eV, is well under HSE06's with spin–orbit coupling, 1.03, so their edges may be other states than the real ones, or have other shapes."], "on_the_method": {"known_error": "These bands' gap is far from HSE06's, which our tests don't cover, and a light band's mass can then be off by a factor of two or more."}}, "run_times": {"this_property": ["r²SCAN single point with band energies, 5 runs (12 atoms, 135 k-points): from 10 s (bands at 69 k-points) to 20 s (bands at 320 k-points) on 16 vCPUs (AMD EPYC), summing to 74 s.", "BoltzTraP2, band interpolation and Boltzmann transport (12 atoms, 6 bands, 475 irreducible k-points): 8 s on 4 vCPUs (AMD EPYC).", "Together these used 20 vCPU-minutes."]}}